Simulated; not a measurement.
{"formula": "InAsF6", "space_group": "R-3", "property": "point defect", "of": {"defect": "In vacancy"}, "method": {"name": "r²SCAN supercell at one k-point, searched from several starting structures in PBEsol, corrected for its size, and set against HSE06's band edges", "program": "VASP 6.6.1, with our DFT code for the band edges and the permittivity, and pydefect 0.10.1 for the correction"}, "notes": ["Charges from +1 to −3 were calculated, in a supercell of 64 atoms whose images lie 10.0 Å apart. There, at one mean-value k-point, away from Γ, VASP relaxed 21 defect structures with PBEsol, and then, with r²SCAN, the best at each charge that the defect held. A relaxation stops, often at its first step in the second functional, once it is predicted to gain under 4 meV more in the first or 8 meV in the second, and that gain is counted. One that runs out of steps may have up to 50 meV left. The size correction (after Kumagai and Oba) uses a static permittivity of 14 to 29 by axis.", "The remaining notes are on the crystal's structure and ground state.", "The gap of a halide in r²SCAN is typically 25 to 35% too narrow, by our tests."], "caution": "Some of these results are doubtful; see the notes after them.", "values": {"stable_charges": null, "transition_levels": null, "formation_energy_with_fermi_level_at_valence_band_top_eV": null, "formation_energy_with_fermi_level_in_mid_gap_eV": null}, "structure": {"cell": {"a": 7.447, "c": 7.561}, "sites": [["In", "3a", 0, 0, 0], ["As", "3b", 0, 0, 0.5], ["F", "18f", 0.0593, 0.2128, 0.6344]], "relaxed_in": "r²SCAN", "starting_structure": "a calculated one from the Materials Project"}, "ground_state": {"method": "r²SCAN", "program": "our DFT code", "energy_above_hull_meV_per_atom": 279, "magnetic_order": "none"}, "notes_on_the_results": {"notes": ["The band edges are HSE06's, by our DFT code, 4.8 eV apart. Aligned by the mean electrostatic potential, HSE06's valence-band top lies 0.35 eV below r²SCAN's, and its conduction-band bottom 0.50 eV above r²SCAN's, whose gap is 3.94 eV with the supercell's settings. Unless it is said below, a deep level stays put while those edges move, so its depth changes by that edge's shift.", "The defect's levels aren't settled, since at a charge of +1, 0 and −3 the whole cell rearranged. Started from the same rearrangement, the perfect supercell gains nothing that matters in PBEsol, so the rearrangement is the defect's own, and reaches too far for this cell.", "The study goes on without counting those runs of the defect, so none of the numbers below is settled. That leaves no calculated state at a charge of +1 and −3, though one there may be stable. It may lie far lower, so any formation energy below may be far too high, and any charge beyond those that were calculated is a guess. As the Fermi level rises through the gap, the defect's charge goes from 0 to −1, then −2. (0/−1) lies 1.76 eV above the valence-band top and 3.02 eV below the conduction-band bottom: its hole traps itself on a single In (one with 12 F neighbours). That comes from the closed shell's own orbital, counted from the band edge, which avoids the self-interaction that spreads such a carrier. This level moves with that edge, so HSE06's shift is no part of its depth. (−1/−2) lies 3.37 eV above the valence-band top and 1.41 eV below the conduction-band bottom.", "At a charge of −2, with one unpaired electron and 44% of the atoms' spin on one As and one F, its 12 nearest F (at first 2.96 to 3.11 Å away) move about 0.05 Å outwards. At a charge of −1, its 12 nearest F (at first 2.96 to 3.11 Å away) move about 0.05 Å outwards. At a charge of 0 the defect has the trapped hole. 68% of its orbital is on one In. The In's 12 bonds to F, of 2.91 to 3.20 Å, change by between −0.73 and +0.88 Å. The In moves 0.84 Å relative to those neighbours.", "Formation energy, not settled: −3.67 eV with the Fermi level in mid-gap (−3.04 eV at the valence-band top and −7.46 eV at the conduction-band bottom), under the conditions of growth that favour the defect most, with a chemical potential, counted from the element at 0 K, of −4.75 eV for In, in equilibrium with solid AsF₃ from the Materials Project, solid InF₃ from the Materials Project and solid As₂F₈ (structure by analogy). Under the conditions that favour it least, it costs 2.62 eV more. Where the energy is below zero, the defect would form until it had moved the Fermi level. These energies put the crystal 279 meV per atom above its competing phases of other formulas, so it is taken as level with them, which narrows the chemical potentials' range or fixes them.", "At a charge of 0 the defect can capture an electron from the conduction-band bottom, which frees 3.02 eV. Its luminescence isn't settled, since its levels aren't, so these numbers are only for information. The atoms then move, by 13.2 amu^½ Å in mass-weighted distance, and give 1.71 eV to phonons, so the emission peaks at 1.31 eV. Of that relaxation, 0.59 eV is the correction for the cell's size, mostly for the ions' polarisation beyond it. The motion and its forces are only those within the cell. By the forces that set off that motion, the phonons' mean energy is 35 meV, and so the Huang–Rhys factor is 48. That makes the band 0.58 eV wide at half its height in the cold, and 0.75 eV at 300 K. The two states' parabolas cross 0.25 eV up, which is the classical barrier to capture without light. Any error in HSE06's gap passes into these energies.", "At a charge of +1, 0, −1 and −3 at least one starting structure didn't settle, or rearranged the whole cell, and is left out. At a charge of −1 or above, the vacancy's holes can bond the anions around it in many ways. So further starting structures brought those anions together, or moved one towards the empty site. The most promising new structures, if any, were also relaxed in r²SCAN, and count where it finds them clearly lower. A still lower one isn't ruled out.", "These further numbers aren't settled. States at a charge of +1, 0 and −3 aren't counted, since the whole cell rearranged. If they are counted, then by r²SCAN's own states, at +1, 0, −1, −2 and −3, without the trapped one, (+1/−1) lies 1.50 eV above the valence-band top, (−1/−3) lies 2.25 eV above the valence-band top and the uncounted state at a charge of 0 misses being stable by 0.51 eV. The formation energy in mid-gap is then −3.94 eV, under the conditions of growth that favour the defect most."], "on_the_method": {"known_error": "This sort of defect wasn't checked systematically, but donors' levels deeper than 0.1 eV were 0.4 eV from measured ones on average, and anion vacancies' 0.6 eV; formation energies were 0.5 eV off for Schottky and Frenkel pairs, nearly all in halides, and a like calculation of neutral oxygen vacancies was 0.8 eV off."}}, "run_times": {"this_property": ["Our DFT code, r²SCAN single point, 2 runs (8 atoms): 5 s (81 k-points) and 8 s (320 k-points) on 4 vCPUs (AMD EPYC).", "Our DFT code, HSE06 single point with band energies (8 atoms, 54 k-points, bands at 2 k-points): 19 s on 16 vCPUs (AMD EPYC).", "Our DFT code, r²SCAN single point with band energies (8 atoms, 160 k-points, bands at 4 k-points): 5 s on 4 vCPUs (AMD EPYC).", "Our DFT code, r²SCAN DFPT Γ-point phonons, permittivity and Born charges with their ground state (8 atoms, 81 k-points, further k-points of its own for the field's response): 23 s on 16 vCPUs (AMD EPYC).", "pydefect, finite-size charge corrections, 29 runs: 2 to 3 s each on 4 vCPUs (AMD EPYC), summing to 68 s.", "Its runs, timed or not, include those on the perfect crystal, and any on an element, but not those behind its hull of competing phases."]}}